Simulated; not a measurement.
{"formula": "MgRhAl3", "space_group": "Pnma", "property": "relaxed structure and formation energy", "method": {"name": "r²SCAN", "program": "dft", "known_error": "On alloys and other crystals with few anions or none in our tests, it missed measured formation enthalpies by 0.05 eV per atom and volumes by 1.5% on average. Its competing phases and elements may have used any of our builds. Put on one zero, their energies agreed within 0.13 meV per atom in nine of ten, but about one magnetic run in fifty ended in another state."}, "notes": ["A learned potential took the relaxation's first steps, and DFT finished it. No distortion of lower symmetry was looked for, except any that an order of spins or orbitals brings, so the crystal may be unstable against one.", "The hull is built from a list of measured and predicted phases of these elements, in the same method. Most of those were relaxed by a learned potential and then loosely by DFT, which in a few left the potential's cell as it was.", "In our tests the cohesive energies of 22 transition metals missed by 0.4 eV per atom on average, and a compound carries its elements' errors in proportion.", "The states at the Fermi level are averaged over about 0.1 eV.", "A label such as Al1 counts that element's sites, in the structure's order.", "The formation energy is relative to hcp Mg, fcc Rh and fcc Al.", "Our list of phases has no other structure of this formula, so none was compared."], "values": {"formation_energy_eV_per_atom": -0.475, "energy_above_hull_meV_per_atom": 87, "cohesive_energy_eV_per_atom": 4.06, "band_gap_eV": 0.0, "states_at_fermi_level_per_eV_per_atom": 0.33, "unenhanced_sommerfeld_coefficient_mJ_per_K2_per_mol_of_atoms": 0.79, "density_g_per_cm3": 4.06, "volume_Å3_per_atom": 17.04, "magnetic_order": "none", "dimensions_of_bonding": 3, "is_polar": false, "nearest_neighbours_Å": {"Rh–Al": 2.5, "Mg–Rh": 2.76}, "neighbours": {"Mg": "2 Rh at 2.76 Å, 9 Al at 3.01 to 3.36 Å and 2 Mg at 3.24 Å", "Rh": "7 Al at 2.50 to 2.55 Å and 2 Mg at 2.76 Å", "Al1": "3 Rh (2 at 2.54 and 1 at 2.55 Å), 6 Al at 2.72 to 2.89 Å and 3 Mg (2 at 3.29 and 1 at 3.36 Å)", "Al2": "2 Rh at 2.50 Å, 6 Al (1 at 2.72, 2 at 2.80 and 3 at 2.89 Å) and 2 Mg at 3.12 Å", "Al3": "2 Rh at 2.52 Å (161° apart), 6 Al (2 at 2.80, 2 at 2.85 and 2 at 2.89 Å) and 3 Mg (2 at 3.01 and 1 at 3.15 Å)"}, "shortest_distances_of_other_pairs_Å": {"Rh–Rh": 3.68}, "lowest_mixture_of_other_formulas": [{"formula": "Rh2Al5", "space_group": "P6_3/mmc", "share_of_atoms": 0.7, "formation_energy_eV_per_atom": -0.797, "structure_is_from": "the Materials Project"}, {"formula": "Mg3Al2", "space_group": "P4_132", "share_of_atoms": 0.25, "formation_energy_eV_per_atom": -0.018, "structure_is_from": "OQMD"}, {"formula": "Mg", "share_of_atoms": 0.05}], "energy_above_that_mixture_meV_per_atom": 87}, "structure": {"cell": {"a": 8.433, "b": 3.677, "c": 10.991}, "sites": [["Mg", "4c", 0.1575, 0.25, 0.0115], ["Rh", "4c", 0.1548, 0.25, 0.6307], ["Al", "4c", 0.0444, 0.25, 0.4142], ["Al", "4c", 0.318, 0.25, 0.2829], ["Al", "4c", 0.4313, 0.25, 0.717]], "relaxed_in": "r²SCAN", "before_relaxation": {"source": "a calculated one from the Alexandria database", "space_group": "Pnma", "cell": {"a": 8.423, "b": 3.801, "c": 10.896}, "sites": [["Mg", "4c", 0.159, 0.25, 0.0105], ["Rh", "4c", 0.1576, 0.25, 0.6307], ["Al", "4c", 0.0406, 0.25, 0.4139], ["Al", "4c", 0.3147, 0.25, 0.2828], ["Al", "4c", 0.4345, 0.25, 0.7164]]}}, "notes_on_the_results": {"notes": ["No lower state came from starting with parallel or opposed spins."]}, "run_times": {"relaxation_and_ground_state": ["The learned potential PET-MAD, first guess at the structure, which DFT may not use (20 atoms): 17 s on 4 vCPUs (Intel Xeon).", "r²SCAN single point, 2 runs (20 atoms): 21 s (120 k-points, light settings) and 37 s (32 k-points, spin-polarised) on 4 vCPUs (Intel Xeon).", "r²SCAN single point, 9 runs: from 7 s to 17 s (both of those: 20 atoms, 120 k-points, spin-polarised, light settings) on 16 vCPUs, summing to 1.7 min.", "r²SCAN relaxation, 2 runs (20 atoms): 10 s (120 k-points, 6 steps) and 31 s (280 k-points, 5 steps) on 16 vCPUs.", "r²SCAN single point with band energies (20 atoms, 144 k-points, bands at 150 k-points): 27 s on 16 vCPUs (Intel Xeon).", "Together these used 50 vCPU-minutes."]}}